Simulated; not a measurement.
{"formula": "SrSeO4", "space_group": "P2_1/c", "property": "point defect", "of": {"defect": "La on Sr's site"}, "method": {"name": "HSE06 supercell at one k-point, with the atoms held where r²SCAN left them after a search in PBEsol, and corrected for its size", "program": "VASP 6.6.1, with our DFT code for the band gap and the permittivities, and pydefect 0.10.1 for the correction"}, "notes": ["Charges from +1 to −1 were calculated, in a supercell of 72 atoms whose images lie 10.1 Å apart. There, at one mean-value k-point, away from Γ, VASP relaxed eleven defect structures with PBEsol, and then, with r²SCAN, the best at each charge that the defect held. A relaxation stops, often at its first step in the second functional, once it is predicted to gain under 4 meV more in the first or 8 meV in the second, and that gain is counted. One that runs out of steps may have up to 50 meV left. The size correction (after Kumagai and Oba) uses a static permittivity of 7.4 to 9.6 by axis.", "Where La has a partly filled d or f shell, its levels are less sure, since its structures and spins come from semilocal functionals, and a hybrid too can misplace such a shell.", "This La has its usual valence at a charge of +1, so at −1 the last electrons may be trapped on the host's atoms beside it. Only the nearest neighbours are listed, so longer bonds may be left out.", "The remaining notes are on the crystal's structure and ground state.", "The gap in r²SCAN is typically 20 to 30% too narrow, by our tests."], "caution": "Some of these results are doubtful; see the notes after them.", "values": {"host_band_gap_eV": 5.96, "stable_charges": null, "transition_levels": [{"charges": "+1/-1", "above_valence_band_eV": null, "below_conduction_band_eV": null}]}, "structure": {"cell": {"a": 6.871, "b": 7.355, "c": 8.665, "beta": 127.03}, "sites": [["Sr", "4e", 0.1787, 0.1567, 0.2795], ["Se", "4e", 0.3085, 0.665, 0.1935], ["O", "4e", 0.1165, 0.6621, 0.6148], ["O", "4e", 0.1913, 0.5047, 0.2469], ["O", "4e", 0.3287, 0.6099, 0.0194], ["O", "4e", 0.4108, 0.2152, 0.1241]], "relaxed_in": "r²SCAN", "starting_structure": "a measured one from the Crystallography Open Database"}, "ground_state": {"method": "r²SCAN", "program": "our DFT code", "energy_above_hull_meV_per_atom": 0, "magnetic_order": "none"}, "notes_on_the_results": {"notes": ["VASP then ran HSE06 on three of the defect's structures and on the perfect cell, with the atoms held. Those are the states that were stable in r²SCAN or might become so, with any other spin that lay lowest in PBEsol but that neither of the two could hold, and the hybrid hasn't tested any other charge. The valence-band top is the perfect cell's highest level, moved by r²SCAN's step from its k-point to the true top, and the gap of 6.0 eV is HSE06's by our DFT code.", "The study in r²SCAN has these doubts. At a charge of −1, but for the move of the conduction-band bottom to HSE06's, electrons are bound hardly more deeply than in the perfect crystal, if at all, and may lie on the host. So that charge isn't counted. Whether a charge more negative than +1 is stable isn't known, since that turns on an energy that this method can't give. The hybrid ran only on its structures, so a level beside a charge of −1 isn't settled here either.", "As the Fermi level rises through the gap, the defect's charge seems to go from +1 to −1. (+1/−1) isn't settled, and came out 4.47 eV above the valence-band top and 1.50 eV below the conduction-band bottom. It takes more than one electron at once (negative U), and there the charge 0 lies 0.35 eV higher.", "Counting from the valence-band top, the study from r²SCAN's energies, in the same gap, has (+1/−1) at 4.31 eV. Not all of that study's levels are settled.", "At a charge of +1, it has 9 O at 2.49 to 2.85 Å, where Sr had 9 O at 2.57 to 2.99 Å. At a charge of −1, it has 8 O at 2.06 to 3.07 Å, where Sr had 9 O at 2.57 to 2.99 Å (of which 1 O is now 2.86 Å away), and 2 O atoms have moved 0.6 to 0.8 Å off their sites.", "At a charge of −1, HSE06 leaves a force of 1.1 eV/Å, net of any in the perfect cell, on an atom, so that state might gain up to some tenths of an eV by relaxing.", "HSE06 often makes so wide a gap too narrow, by a few tenths of an eV or, in the widest, by over 2 eV, so levels may lie further from one edge or both than is given, and one just inside the true gap may be missed."], "on_the_method": {"known_error": "Twenty donors' levels were 0.13 eV from measured ones on average, but the eight deeper than 0.1 eV were 0.3 off and the worst 1.2."}}, "run_times": {"this_property": ["Our DFT code, r²SCAN single point (24 atoms, 36 k-points): 11 s on 4 vCPUs (AMD EPYC).", "Our DFT code, HSE06 single point with band energies (24 atoms, 20 k-points, bands at 1 k-point): 1.7 min on 16 vCPUs (Intel Xeon).", "Our DFT code, r²SCAN single point with band energies (24 atoms, 60 k-points, bands at 4 k-points): 24 s on 4 vCPUs (Intel Xeon Platinum 8488C).", "Our DFT code, r²SCAN DFPT Γ-point phonons, permittivity and Born charges with their ground state (24 atoms, 36 k-points, further k-points of its own for the field's response): 53 s on 16 vCPUs (AMD EPYC).", "pydefect, finite-size charge corrections, 12 runs: 2 to 5 s each on 4 vCPUs, summing to 40 s.", "Its runs, timed or not, include those on the perfect crystal, and the semilocal search for the defect's structures."]}}